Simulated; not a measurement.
{"formula": "V5Ge3", "space_group": "I4/mcm", "property": "a calculation that gave no result", "of": {"calculation": "the Raman spectrum"}, "method": {"name": "the Raman spectrum, for the crystal as relaxed in r²SCAN", "program": "dft"}, "notes": ["The remaining notes are on the crystal's structure and ground state.", "r²SCAN can give a metal moments that are too large, or that the real one lacks, and can choose the wrong order."], "caution": "The crystal's structure or ground state is in some doubt; see the notes after the results.", "structure": {"cell": {"a": 9.584, "c": 4.824}, "sites": [["V", "4b", 0, 0.5, 0.25], ["V", "16k", 0.0763, 0.228, 0], ["Ge", "4a", 0, 0, 0.25], ["Ge", "8h", 0.165, 0.665, 0]], "relaxed_in": "r²SCAN", "starting_structure": "a calculated one from the Materials Project"}, "ground_state": {"method": "r²SCAN", "program": "dft", "energy_above_hull_meV_per_atom": 0, "magnetic_order": "antiferromagnetic"}, "notes_on_the_results": {"notes": ["The electrons changed their state as the atoms were moved, so the forces give no frequencies.", "The remaining notes are on the crystal's structure and ground state.", "Learned potentials relaxed some other structures of this formula and put them higher, and DFT didn't calculate them, so one may still be lower."]}, "run_times": {"this_calculation": ["r²SCAN finite-difference Γ-point phonons with their ground state, stopped by an error (16 atoms, 384 k-points, spin-polarised): 23 min on 16 vCPUs (AMD EPYC)."]}}